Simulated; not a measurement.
{"formula": "K2PtC2", "space_group": "P-3m1", "property": "lattice thermal conductivity", "of": {"temperature_K": 300}, "method": {"name": "the phonons' Boltzmann equation with three-phonon, four-phonon and isotope scattering, and wave-like tunnelling between branches, on forces from r²SCAN", "program": "The DFT code, phono3py 4.13 and FourPhonon 1.3, with our own scripts for the force constants", "known_error": "In our test of r²SCAN near 300 K on 44 crystals that are bonded in three dimensions, it lay typically 13% above single crystals' measured values and 50% above polycrystals', and one in ten was off by a factor of 2."}, "notes": ["The crystal is taken as perfectly ordered, and any mixing of its elements on one kind of site, as in a solid solution, would usually lower the conductivity, and greatly if their masses differ widely.", "The conductivity is a mean over directions, for the perfect lattice as it is at 0 K, whether or not that survives to this temperature.", "The force constants were fitted to the forces in 114 randomly displaced supercells, with Born charges found by perturbation theory with r²SCAN.", "The strongest bonds set the cubic forces' share, which says little of a loosely held atom.", "The carriers' medians are weighted by the heat that each mode carries, and that of the free path needn't be the product of the other two. These medians follow whichever modes still carry the heat, so more scattering can raise them.", "The carriers' speed along a direction is only its part that way, and the figures that name no direction are of the mean.", "Branches are counted from the lowest at each wavevector.", "The phonons' mesh has 2,925 wavevectors, and a listed mode's share of the heat is that of all its equivalent wavevectors together. The modes nearest Γ also stand for the longer waves that the mesh misses, so their shares, and those of the lowest frequencies, depend on the mesh. The four-phonon rates are sampled at random, so the lifetime and share of a mode that is scattered mostly that way can be far off.", "Tunnelling between branches is in the conductivity, and is left out of the shares of the heat and of the medians.", "The grains' walls are taken to scatter every phonon. The values by axis within one grain have the bulk crystal's tunnelling.", "Wavevectors q are in the reciprocal axes of the conventional cell.", "The values leave out spin–orbit coupling.", "The remaining notes are on the crystal's structure and ground state.", "In an intermetallic compound, boride, carbide or silicide of a transition metal, the gap in r²SCAN can be too wide as well as too narrow.", "With spin–orbit coupling a gap in r²SCAN is usually too narrow, so it needn't be nearer the real one than the gap without."], "values": {"conductivity_W_per_m_K": 8.4, "conductivity_by_axis_W_per_m_K": {"a": 2.3, "b": 2.3, "c": 21}, "isotopically_pure_conductivity_W_per_m_K": 8.5, "conductivity_in_100_nm_grains_W_per_m_K": 6.3, "conductivity_by_axis_within_one_100_nm_grain_W_per_m_K": {"a": 1.6, "b": 1.6, "c": 16}, "frequency_below_which_heat_is_carried_in_100_nm_grains_cm-1": {"50%": 72, "90%": 455}, "percent_of_heat_by_the_lowest_three_branches_in_100_nm_grains": 47, "lattice_thermal_diffusivity_mm2_per_s": 5.9, "isochoric_heat_capacity_MJ_per_m3_K": 1.44, "heat_carriers": {"median_free_path_nm": 28, "median_speed_km_per_s": 5.7, "median_lifetime_ps": 9.3, "percent_of_heat_capacity_that_carries_half_the_heat": 2.4}, "heat_carriers_along_the_best_direction": {"median_speed_km_per_s": 6.1, "median_lifetime_ps": 8.1, "percent_of_heat_capacity_that_carries_half_the_heat": 1.5}, "heat_carriers_along_the_worst_direction": {"median_speed_km_per_s": 1.3, "median_lifetime_ps": 16, "percent_of_heat_capacity_that_carries_half_the_heat": 0.69}, "frequency_below_which_heat_is_carried_cm-1": {"50%": 57, "90%": 419}, "percent_of_heat_by_frequency_cm-1": {"0 to 50": 25, "50 to 100": 40, "100 to 150": 10, "150 to 200": 4, "200 to 250": 2, "250 to 300": 4, "300 to 350": 4, "350 to 400": 0, "400 to 450": 3, "450 to 500": 4, "over 500": 5}, "percent_of_heat_by_branch": {"1": 7, "2": 40, "3": 11, "4": 4, "5": 7, "6": 1, "7 to 15": 29}, "modes_that_carry_the_most_heat": [{"branch": 2, "at": "q = (2/5, 1/5, 1/13)", "equivalent_wavevectors": 12, "frequency_cm-1": 57, "speed_km_per_s": 8.6, "lifetime_ps": 11, "percent_of_heat": 1.7}, {"branch": 2, "at": "q = (1/3, 4/15, 1/13)", "equivalent_wavevectors": 12, "frequency_cm-1": 56, "speed_km_per_s": 8.4, "lifetime_ps": 11, "percent_of_heat": 1.6}, {"branch": 2, "at": "q = (2/5, 2/15, 1/13)", "equivalent_wavevectors": 12, "frequency_cm-1": 57, "speed_km_per_s": 8.7, "lifetime_ps": 10, "percent_of_heat": 1.6}, {"branch": 2, "at": "q = (1/3, 1/5, 1/13)", "equivalent_wavevectors": 12, "frequency_cm-1": 57, "speed_km_per_s": 8.3, "lifetime_ps": 11, "percent_of_heat": 1.6}, {"branch": 2, "at": "q = (7/15, 1/15, 1/13)", "equivalent_wavevectors": 12, "frequency_cm-1": 57, "speed_km_per_s": 8.3, "lifetime_ps": 11, "percent_of_heat": 1.6}, {"branch": 2, "at": "q = (2/15, 2/5, 1/13)", "equivalent_wavevectors": 12, "frequency_cm-1": 56, "speed_km_per_s": 8.2, "lifetime_ps": 11, "percent_of_heat": 1.5}, {"branch": 2, "at": "q = (2/5, 1/15, 1/13)", "equivalent_wavevectors": 12, "frequency_cm-1": 57, "speed_km_per_s": 8.6, "lifetime_ps": 9.7, "percent_of_heat": 1.5}, {"branch": 2, "at": "q = (1/15, 0, 0)", "equivalent_wavevectors": 6, "frequency_cm-1": 8, "speed_km_per_s": 1.8, "lifetime_ps": 280, "percent_of_heat": 1.4}], "heat_capacity_weighted_anharmonic_linewidth_percent_of_frequency": 2.4, "cubic_forces_at_classical_thermal_displacements_percent_of_harmonic": 17, "four_phonon_percent_of_heat_carrying_phonons_scattering": 22, "tunnelling_percent_of_conductivity": 2}, "structure": {"cell": {"a": 5.131, "c": 5.202}, "sites": [["K", "2d", "1/3", "2/3", 0.2784], ["Pt", "1a", 0, 0, 0], ["C", "2c", 0, 0, 0.3783]], "relaxed_in": "r²SCAN", "starting_structure": "a calculated one from the Materials Project"}, "ground_state": {"method": "r²SCAN", "program": "dft", "energy_above_hull_meV_per_atom": 0, "magnetic_order": "none"}, "notes_on_the_results": {"notes": ["The conductivity would be 7% lower in the relaxation-time approximation.", "Our own correction for the longest sound waves, which phono3py's mesh samples poorly, gives 3% of the conductivity.", "No value is given without four-phonon scattering, since it came out over three times as high or unphysical, as can happen where a mode has almost no three-phonon decay on the mesh.", "By the fitted force constants, the lowest optical mode at Γ is 57 cm⁻¹, moving the atoms mostly along c, with 74% of its kinetic energy on K and 23% on Pt; and the lowest mode of the waves that double the cell, at M, is 26 cm⁻¹, moving the atoms mostly along c, with 88% of its kinetic energy on Pt and 11% on C. Under 40 cm⁻¹ the fit can be off by tens of cm⁻¹, and can hide a weak instability.", "A separate calculation of its harmonic spectrum, by frozen waves, found no imaginary mode at its own wavevectors."]}, "run_times": {"this_property": ["Drawing of randomly displaced supercells: 1 s on 4 vCPUs (AMD EPYC).", "r²SCAN single point, 98 runs: from 8 s (20 atoms, 16 k-points) to 37 s (30 atoms, 12 k-points) on 4 vCPUs, summing to 26 min.", "r²SCAN single point, 20 runs (30 atoms): from 7 s (16 k-points) to 20 s (36 k-points) on 16 vCPUs (AMD EPYC), summing to 4.0 min.", "r²SCAN DFPT permittivity and Born charges with their ground state (5 atoms, 180 k-points, 360-point k-mesh for the density and further k-points of its own for the field's response): 34 s on 4 vCPUs (AMD EPYC).", "phono3py and FourPhonon, phonon Boltzmann transport with three-phonon scattering and randomly sampled four-phonon processes, after a fit of force constants to given forces (5 atoms, 2,925 three-phonon q-points): 4.0 min on 16 vCPUs (Intel Xeon).", "Together these used 3.9 vCPU-hours."]}}